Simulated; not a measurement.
{"formula": "BaSrHfS4", "space_group": "I4mm", "property": "band gap", "method": {"name": "HSE06, without phonons or spin–orbit coupling, but for the values that name the coupling", "program": "dft", "known_error": "In our tests on 150 semiconductors to which it gave 1 to 4 eV, HSE06 missed the measured gap by 0.3 eV on average, and was up to about 1 eV too narrow in ionic ones."}, "notes": ["The change that spin–orbit coupling makes to the gap is from HSE06 made self-consistent with it.", "Coordinates of k are in the reciprocal axes of the conventional cell."], "values": {"band_gap_eV": 1.5, "gap_type": "indirect", "valence_top_at": "zone-boundary point k = (0.5, 0.5, 0)", "conduction_bottom_at": "Γ", "least_direct_gap_eV": 1.74, "least_direct_gap_at": "Γ", "band_gap_with_spin_orbit_eV": 1.5, "least_direct_gap_with_spin_orbit_eV": 1.68}, "structure": {"cell": {"a": 4.899, "c": 15.404}, "sites": [["Ba", "2a", 0, 0, 0], ["Sr", "2a", 0, 0, 0.2834], ["Hf", "2a", 0, 0, 0.6419], ["S", "2a", 0, 0, 0.475], ["S", "2a", 0, 0, 0.806], ["S", "4b", 0, 0.5, 0.1449]], "relaxed_in": "r²SCAN+rVV10", "starting_structure": "a calculated one from the Alexandria database"}, "ground_state": {"method": "r²SCAN+rVV10", "program": "dft", "energy_above_hull_meV_per_atom": 72, "band_gap_eV": 1.01, "band_gap_with_spin_orbit_eV": 1.0, "magnetic_order": "none"}, "run_times": {"this_property": ["HSE06 single point with band energies (7 atoms, 147 k-points, bands at 6 k-points): 20 s on 16 vCPUs (AMD EPYC).", "HSE06 single point (7 atoms, 32 k-points): 7 s on 16 vCPUs (AMD EPYC).", "HSE06+SOC single point (7 atoms, 32 k-points): 41 s on 16 vCPUs (AMD EPYC).", "Together these used 18 vCPU-minutes."]}}